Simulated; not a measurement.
{"formula": "BaBi2Ga2O7", "space_group": "C2", "property": "effective masses", "method": {"name": "r²SCAN without spin–orbit coupling or phonons, as the bare bands' conductivity masses, averaged over each edge's carriers at 300 K", "program": "The DFT code and BoltzTraP2 26.3.1", "known_error": "We have no test on bands as narrow as its holes', whose masses depend strongly on the functional, and whose real carriers often hop as small polarons, while in our tests the electrons' masses of 12 semiconductors were 8% off HSE06's."}, "notes": ["A carrier's mass is the harmonic mean over directions.", "The distance to the next band is the least at one k-point, among the states within 0.1 eV of the edge.", "Spin–orbit coupling on its heavy atoms can change the masses markedly.", "Coordinates of k are in the reciprocal axes of the conventional cell.", "The remaining notes are on the crystal's structure and ground state.", "With spin–orbit coupling a gap in r²SCAN is usually too narrow, so it needn't be nearer the real one than the gap without."], "structure": {"cell": {"a": 9.858, "b": 5.453, "c": 8.574, "beta": 111.51}, "sites": [["Ba", "2a", 0, 0, 0], ["Bi", "4c", 0.2115, 0.9691, 0.6447], ["Ga", "4c", 0.0586, 0.5046, 0.719], ["O", "2b", 0, 0.6159, 0.5], ["O", "4c", 0.0827, 0.1714, 0.7436], ["O", "4c", 0.0816, 0.5966, 0.198], ["O", "4c", 0.2275, 0.6848, 0.8127]], "relaxed_in": "r²SCAN", "starting_structure": "a calculated one from the Alexandria database"}, "values": {"electron_mass_mₑ": 0.97, "electron_masses_by_direction_mₑ": {"along b": 0.63, "along a": 0.73, "normal to the ab plane": 7.7}, "electron_density_of_states_mass_mₑ": 2.1, "effective_density_of_conduction_states_at_300_K_per_cm3": 7.5e+19, "conduction_bottom_at": "near k = (1, 0.27, −0.04)", "distance_to_the_next_conduction_band_eV": 1.03, "hole_mass_mₑ": 4.8, "hole_masses_by_direction_mₑ": {"at 3° from the normal to the bc plane": 3.0, "at 3° from c": 5.7, "along b": 8.6}, "hole_density_of_states_mass_mₑ": 9.0, "effective_density_of_valence_states_at_300_K_per_cm3": 6.8e+20, "valence_top_at": "zone-boundary point k = (1, 0, −0.5)", "distance_to_the_next_valence_band_eV": 0.11}, "ground_state": {"method": "r²SCAN", "program": "dft", "energy_above_hull_meV_per_atom": 41, "magnetic_order": "none"}, "notes_on_the_results": {"notes": ["The remaining notes are on the crystal's structure and ground state.", "Without spin–orbit coupling, a wide gap in r²SCAN of an oxide of Bi is typically within about 10% of the measured edge of absorption."]}, "run_times": {"this_property": ["r²SCAN single point with band energies, 2 runs (12 atoms, 48 k-points): 11 s (bands at 2 k-points) and 25 s (bands at 69 k-points) on 4 vCPUs (AMD EPYC).", "r²SCAN single point with band energies, 4 runs (12 atoms, 48 k-points): from 17 s (bands at 259 k-points) to 26 s (bands at 320 k-points) on 16 vCPUs (AMD EPYC), summing to 92 s.", "BoltzTraP2, band interpolation and Boltzmann transport (12 atoms, 3 bands, 567 irreducible k-points): 7 s on 4 vCPUs (AMD EPYC).", "Together these used 27 vCPU-minutes."]}}